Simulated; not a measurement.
{"formula": "Ga3AlAs4", "space_group": "P-43m", "property": "point defect", "of": {"defect": "interstitial Ga"}, "method": {"name": "HSE06 supercell at one k-point, with the atoms relaxed from where r²SCAN left them after a search in PBEsol, and corrected for its size, with r²SCAN's changes of energy in a larger supercell of 96 atoms", "program": "VASP 6.6.1, with our DFT code for the band gap and the permittivities, and pydefect 0.10.1 for the correction", "known_error": "This sort of defect wasn't checked systematically, but donors' levels deeper than 0.1 eV were 0.3 eV from measured ones on average, and anion vacancies' 0.5 eV; those tests had no larger supercell and no relaxation in the hybrid."}, "notes": ["Each charge's spin was chosen in PBEsol, at a k-point that splits degenerate levels, so a higher one may be the true one. Only its likeliest places were calculated, so a lower one may have been missed. Only the nearest neighbours are listed, so longer bonds may be left out.", "The remaining notes are on the crystal's structure and ground state.", "The gap in r²SCAN is typically 20 to 30% too narrow, by our tests."], "caution": "Some of these results are doubtful; see the notes after them.", "values": {"host_band_gap_eV": 1.66, "stable_charges": null, "transition_levels": [{"charges": "+3/+1", "above_valence_band_eV": 0.34, "below_conduction_band_eV": 1.32}, {"charges": "+1/0", "above_valence_band_eV": null, "below_conduction_band_eV": null}]}, "structure": {"cell": {"a": 5.671}, "sites": [["Ga", "3c", 0, 0.5, 0.5], ["Al", "1a", 0, 0, 0], ["As", "4e", 0.2498, 0.2498, 0.2498]], "relaxed_in": "r²SCAN", "starting_structure": "an ordered model of a disordered alloy, made by putting other elements into a structure from the Materials Project or the Crystallography Open Database and relaxing it with the learned potential PET-OMat"}, "ground_state": {"method": "r²SCAN", "program": "our DFT code", "energy_above_hull_meV_per_atom": 3, "magnetic_order": "none"}, "notes_on_the_results": {"notes": ["Charges from +3 to +1 were calculated, in a supercell of 48 atoms whose images lie 9.8 Å apart. There, at one mean-value k-point, away from Γ, VASP relaxed 20 defect structures with PBEsol, and then, with r²SCAN, the best at each charge that the defect held. A relaxation stops, often at its first step in the second functional, once it is predicted to gain under 4 meV more in the first or 8 meV in the second, and that gain is counted. One that runs out of steps may have up to 50 meV left. The size correction (after Kumagai and Oba) uses a static permittivity of 12.6.", "VASP then relaxed the perfect cell and five of the defect's structures in HSE06, on the same lattice. The perfect cell's atoms hardly moved. The valence-band top is the perfect cell's highest level, moved by r²SCAN's step from its k-point to the true top, and the gap of 1.7 eV is HSE06's by our DFT code.", "The study in r²SCAN has these doubts. No charge more negative than +1 was calculated. The defect may rearrange again to take more carriers, so which of those are stable isn't known. The hybrid started only from its structures, so a level beside a charge of 0 isn't settled here either.", "With r²SCAN, VASP also relaxed the states that are stable or nearly so in a larger supercell, of 96 atoms whose images lie 13.9 Å apart, and corrected them likewise. That changed their energies by −0.05 eV at +3, −0.04 eV at +2 and −0.06 eV at +1. HSE06 wasn't run in that cell, and its energies at those charges are given the same changes.", "As the Fermi level rises through the gap, the defect's charge seems to go from +3 to +1, then 0. (+3/+1) lies 0.34 eV above the valence-band top and 1.32 eV below the conduction-band bottom. It takes more than one electron at once (negative U), and there the charge +2 lies 0.23 eV higher. (+1/0) is shallow: no supercell had that charge, and a hydrogen-like model with a calculated band mass of 0.099 free-electron masses binds it by under 0.01 eV. No negative state was found to be stable in the gap.", "Counting from the valence-band top, the study from r²SCAN's energies, in the same gap, has (+3/+1) at 0.25 eV; (+1/0) shallow, under 0.01 eV from the conduction-band bottom by a hydrogen-like model. Not all of that study's levels are settled.", "At a charge of +3, it has 4 As at 2.41 to 2.54 Å, and one Al atom has moved 2.8 Å away from it. At a charge of +1, it has 1 Al at 2.63 Å, 3 Ga at 2.65 Å and 6 As at 2.80 to 2.94 Å.", "The defect's own relaxation in HSE06 gained 0.01 eV at +3, 0.00 eV at +2 and 0.01 eV at +1.", "The following capture's numbers are only for information, and aren't settled, since one of its two states isn't counted as stable. At a charge of +3 the defect can capture an electron from the conduction-band bottom, which frees 1.09 eV. Its luminescence isn't settled, since the runs of the two charges have the added atom or a neighbour in quite different places, which may be other forms, or only other sites of the same kind, so these numbers are only for information. The atoms then move, and give 0.15 eV to phonons, so the emission peaks at 0.94 eV. Of that relaxation, 0.08 eV is the correction for the cell's size, mostly for the ions' polarisation beyond it. The motion and its forces are only those within the cell. They relax too little within the cell for the phonons' energy to be told from noise, but by a classical estimate the band is 0.21 eV wide at half its height at 300 K. As it came, that energy is 25 meV, for a Huang–Rhys factor of 5.9, which is only for information. The two states' parabolas cross 1.5 eV up, which is the classical barrier to capture without light. Any error in HSE06's gap passes into these energies. This capture is at the level (+3/+2), 0.57 eV above the valence-band top and 1.09 eV below the conduction-band bottom. That isn't among the levels above, since the state at a charge of +2 misses being stable by 0.23 eV where it comes nearest. In that state, with one unpaired electron and 33% of the atoms' spin on one Ga, it has 4 As at 2.53 Å, 2 Al at 2.93 Å and 4 Ga at 2.94 to 2.97 Å.", "Where this defect's charge is +3, an atom has left its site, or a carrier lies some way off, so the defect has no clear centre. The size correction's point charge is then put at whichever of several places, among the defect's parts, makes the correction largest. One point charge describes so extended a defect only roughly, so that energy and its levels are less sure.", "No run was made at a charge of 0, so a deeper state there isn't ruled out. No run was made at a negative charge, since the search stops where PBEsol shows no level of the defect's own for more electrons, so such a state isn't ruled out. At charges of +3 and +1, six of the structures began with this Ga exchanged with a nearby Al. Low-lying results were relaxed at neighbouring charges too. The promising ones were relaxed with r²SCAN too, and were to count only where they lay over 0.05 eV below the best other structure. In VASP's runs with r²SCAN, in the first supercell, those led to a lower structure than the rest of the search did, by 0.48 eV at +3. At +3 and +2 the hybrid was run both on the best of those structures and on the best other one, and took the lower by its own energies. At +3 this Ga has taken the place of one Al, and lies 0.14 Å from that site. So the defect is there really Ga on Al's site, with an interstitial Al 2.96 Å away. At +3 that Al has 4 As at 2.49 Å, 5 Ga at 2.94 to 2.97 Å and 1 Al at 2.97 Å. No barrier between the forms was calculated, so a higher one may persist, with other levels. Not every stable charge has that form, and a level between two forms holds only in equilibrium, since the atoms have to change places. At +2 a structure with this Ga on Al's site and one with it as an ordinary interstitial are about equally low, so which of them the defect takes is uncertain. The distortions that might trap a carrier at +3 were sought only on the Ga and the atoms nearest it, which needn't include the displaced Al. Once this Ga has the site of one Al, and that atom lies about 4.4 Å away or more, the two are taken as separate defects, and aren't counted here. Those may together cost less."]}, "run_times": {"this_property": ["Our DFT code, r²SCAN single point (8 atoms, 54 k-points): 5 s on 4 vCPUs (AMD EPYC).", "Our DFT code, HSE06 single point with band energies (8 atoms, 5×5×5 k-mesh, bands at 1 k-point): 34 s on 16 vCPUs (AMD EPYC).", "Our DFT code, r²SCAN single point with band energies (8 atoms, 5×5×5 k-mesh, bands at 4 k-points): 5 s on 4 vCPUs (AMD EPYC).", "Our DFT code, r²SCAN DFPT Γ-point phonons, permittivity and Born charges with their ground state (8 atoms, 128 k-points, 432-point k-mesh for the density and further k-points of its own for the field's response): 35 s on 16 vCPUs (AMD EPYC).", "pydefect, finite-size charge corrections, 35 runs: 1 to 4 s each on 4 vCPUs, summing to 80 s.", "Its runs, timed or not, include those on the perfect crystal, and the semilocal search for the defect's structures."]}}